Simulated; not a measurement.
{"formula": "LiCeP4O12", "space_group": "C2/c", "property": "electric field gradients and quadrupole couplings", "method": {"name": "r²SCAN+U (U = 1 eV on Ce)", "program": "dft", "known_error": "In our tests on 74 crystals, none a known magnet or with a U, 83 quadrupole couplings lay typically 10% from the measured ones, but small ones can be far off, and in four salts with nearly degenerate d orbitals Fe's Mössbauer splittings were mostly 1.6 to 3 times too large."}, "notes": ["The gradients are for atoms at rest. Vzz is the tensor's principal value of largest size. A coupling is the size of eQVzz/h, for the isotope's tabulated quadrupole moment Q (Stone, IAEA, INDC(NDS)-0833, 2021). A site's number counts its element's sites in the structure's order.", "Spin–orbit coupling is left out, which can move the gradients at and beside Ce. In our tests it moved some heavy elements' by next to nothing, and Bi's in Bi₂Se₃ by over half.", "The gradients are those of the magnetic state, whose order, uneven filling of the orbitals or slight distortion can give a site a gradient or an asymmetry that the structure's symmetry forbids. Where it makes a site's atoms differ, the largest is given. An NQR line leaves out the hyperfine field of that order, which would split it.", "The remaining notes are on the crystal's structure and ground state.", "In our tests on UO₂, CeO₂ and CeF₃, the gap in r²SCAN+U was about 1 to 3 eV too narrow (against the measured gaps in Chen and Kaltsoyannis, J. Phys. Chem. C 126, 11426, 2022; Lukens et al., Chemical Science, 2023; and Itoh et al., Journal of Luminescence, 2009).", "r²SCAN+U can choose the wrong magnetic order, or give one to a crystal that really has none."], "caution": "The crystal's structure or ground state is in some doubt; see the notes after the results.", "structure": {"cell": {"a": 16.536, "b": 7.1, "c": 9.868, "beta": 126.42}, "sites": [["Li", "4e", 0, 0.1999, 0.25], ["Ce", "4e", 0, 0.6977, 0.25], ["P", "8f", 0.1386, 0.0614, 0.1647], ["P", "8f", 0.1495, 0.3363, 0.5965], ["O", "8f", 0.0653, 0.009, 0.201], ["O", "8f", 0.0752, 0.3953, 0.4175], ["O", "8f", 0.1148, 0.2237, 0.0514], ["O", "8f", 0.1307, 0.3821, 0.7227], ["O", "8f", 0.1615, 0.1129, 0.5906], ["O", "8f", 0.2433, 0.092, 0.3453]], "relaxed_in": "r²SCAN+U (U = 1 eV on Ce)", "starting_structure": "a measured one from the Crystallography Open Database"}, "values": {"sites": {"Li": {"Vzz_1e21_V_per_m2": -0.11, "asymmetry": 0.34, "Vzz_axis": "along b", "isotope": "7Li", "quadrupole_coupling_size_MHz": 0.107, "highest_NQR_line_MHz": 0.054}, "Ce": {"Vzz_1e21_V_per_m2": null}, "P1": {"Vzz_1e21_V_per_m2": -6.91, "asymmetry": 0.63}, "P2": {"Vzz_1e21_V_per_m2": -7.09, "asymmetry": 0.6}, "O1": {"Vzz_1e21_V_per_m2": 8.71, "asymmetry": 0.25, "isotope": "17O", "quadrupole_coupling_size_MHz": 5.39, "highest_NQR_line_MHz": 1.6}, "O2": {"Vzz_1e21_V_per_m2": 8.58, "asymmetry": 0.16, "isotope": "17O", "quadrupole_coupling_size_MHz": 5.31, "highest_NQR_line_MHz": 1.59}, "O3": {"Vzz_1e21_V_per_m2": 8.47, "asymmetry": 0.07, "isotope": "17O", "quadrupole_coupling_size_MHz": 5.24, "highest_NQR_line_MHz": 1.57}, "O4": {"Vzz_1e21_V_per_m2": 8.09, "asymmetry": 0.21, "isotope": "17O", "quadrupole_coupling_size_MHz": 5.01, "highest_NQR_line_MHz": 1.49}, "O5": {"Vzz_1e21_V_per_m2": 13.5, "asymmetry": 0.33, "isotope": "17O", "quadrupole_coupling_size_MHz": 8.34, "highest_NQR_line_MHz": 2.45}, "O6": {"Vzz_1e21_V_per_m2": 13.6, "asymmetry": 0.34, "isotope": "17O", "quadrupole_coupling_size_MHz": 8.42, "highest_NQR_line_MHz": 2.47}}}, "ground_state": {"method": "r²SCAN+U", "program": "dft", "energy_above_hull_meV_per_atom": 0, "magnetic_order": "ferromagnetic", "kind_of_order_is_decided_in_this_method": false}, "notes_on_the_results": {"notes": ["In 10²¹ V/m², Vzz comes out as −6.38 (asymmetry 0.62) at Ce. That isn't given as a value, since the f shell may be partly filled, and this calculation can't be relied on for which of its orbitals are filled.", "The remaining notes are on the crystal's structure and ground state.", "The magnetic order is undecided, since the lowest states are too close to rank with confidence.", "The electrons with a U may settle in several states, and this is the lowest that a search found in this cell."]}, "run_times": {"this_property": ["r²SCAN+U single point with electric field gradients (36 atoms, 96 k-points, spin-polarised): 90 s on 16 vCPUs (AMD EPYC)."]}}